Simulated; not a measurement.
{"formula": "Tl2NpTa3O12", "space_group": "R-3m", "property": "Bader charges", "method": {"name": "r²SCAN, with Bader's analysis of the density", "program": "our DFT code", "known_error": "In our tests on over 100 crystals, our DFT code's and VASP's mean charges of an element differed by 0.01 e in the median, and by about 0.3 e at most, in perchlorates, where our DFT code's match a calculation with all the electrons."}, "notes": ["Sites are numbered by element in the order of the structure's list, and are given only where an element's atoms differ by 0.05 e or more.", "A Bader charge is not an oxidation state: in a salt it's usually smaller, and in an alloy it also counts how the atoms share the space.", "Our own script averages the atoms' charges, and gives any maximum of the density on a bond between two like atoms of a non-metal or metalloid to those atoms.", "The values leave out spin–orbit coupling.", "The remaining notes are on the crystal's structure and ground state.", "Where empty 5f levels set the gap, that in r²SCAN can be far narrower than a hybrid functional's, and we haven't tested it against measurement.", "With spin–orbit coupling a gap in r²SCAN is usually too narrow, so it needn't be nearer the real one than the gap without."], "structure": {"cell": {"a": 7.379, "c": 18.807}, "sites": [["Tl", "6c", 0, 0, 0.4054], ["Np", "3a", 0, 0, 0], ["Ta", "9d", 0.5, 0, 0.5], ["O", "18h", 0.1267, 0.8733, 0.1853], ["O", "18h", 0.1266, 0.8734, 0.937]], "relaxed_in": "r²SCAN", "starting_structure": "a calculated one from the Alexandria database"}, "values": {"mean_charges_e": {"Tl": 0.87, "Np": 2.99, "Ta": 3.07, "O": -1.16}, "charges_of_unlike_sites_e": {"O1": -1.25, "O2": -1.07}, "mean_basin_volumes_Å3": {"Tl": 34.5, "Np": 13.2, "Ta": 9.0, "O": 15.3}}, "ground_state": {"method": "r²SCAN", "program": "our DFT code", "energy_above_hull_meV_per_atom": 70, "magnetic_order": "none"}, "run_times": {"this_property": ["Our DFT code, r²SCAN single point with Bader charges (18 atoms, 5×5×5 k-mesh): 41 s on 4 vCPUs (Intel Xeon)."]}}